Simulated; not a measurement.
{"formula": "GdFe3(BO3)4", "space_group": "R32", "property": "the elastic constants, and the bulk, shear and Young's moduli", "method": {"name": "small strains, starting from the crystal as relaxed in vdW-DF2", "program": "VASP 6.6.1", "run_in": "vdW-DF2", "as_run": ["VASP strained the relaxed crystal, in vdW-DF2."], "in_general": "The cell is strained slightly along each independent direction, its atoms are relaxed, and the elastic constants are read from the stresses, in the ground state's own method and magnetic order. The moduli are Hill's means for a dense polycrystal at 0 K. They say how a perfect crystal gives at first, and nothing of when it yields or breaks. Our DFT code, VASP or ABINIT gives the forces and stresses, and our own scripts fit the constants to them. Outside our DFT code they also relax the atoms, and they correct VASP's stress for its cutoff."}, "notes": ["VASP strained the relaxed crystal, in vdW-DF2."], "structure": {"cell": {"a": 9.749, "c": 7.817}, "sites": [["Gd", "3a", 0, 0, 0], ["Fe", "9d", 0.5474, 0, 0], ["B", "3b", 0, 0, 0.5], ["B", "9e", 0.4501, 0, 0.5], ["O", "9e", 0.5925, 0, 0.5], ["O", "9e", 0.8573, 0, 0.5], ["O", "18f", 0.0216, 0.2103, 0.1825]], "relaxed_in": "vdW-DF2", "starting_structure": "a measured one from the Crystallography Open Database"}, "values": {"bulk_modulus_in_GPa": null, "shear_modulus_in_GPa": null, "Young's_modulus_in_GPa": null}, "notes_on_the_results": {"notes": ["Stiffness: no result. A strained cell's calculation didn't finish."]}, "run_times": {"this_calculation": ["The learned potential PET-OMat, finite-difference Hessian to precondition DFT's relaxation (40 atoms): 16 s on 4 vCPUs (Intel Xeon).", "VASP, vdW-DF2 relaxation in a fixed cell for the elastic constants, unfinished (40 atoms, 175 k-points, spin-polarised): 5.0 h on 32 vCPUs (Intel Xeon).", "Together these used 160 vCPU-hours."]}}